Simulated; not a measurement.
{"formula": "Rb4BiNp3S8", "space_group": "R-3m", "property": "band gap", "method": {"name": "HSE06, without phonons or spin–orbit coupling", "program": "dft", "known_error": "We have no test on such magnets, and in our tests on four magnetic dioxides of actinides HSE06 missed the measured gap by 0.3 eV on average."}, "notes": ["Whether the gap is direct is left open, since the calculated cell is nearly 4 copies of a smaller one, whose bands it folds together.", "Spin–orbit coupling, which is left out, may narrow or close this gap.", "In our tests on 266 insulators with bismuth, it took 0.45 eV off the gap in the median, and up to 1.7.", "HSE06 with spin–orbit coupling isn't set up here for magnets.", "The remaining notes are on the crystal's structure and ground state.", "A partly filled 5f shell has several states in r²SCAN, and a calculation can end in one that is up to 0.1 eV per atom above the lowest, with another gap and another ranking of the magnetic orders.", "The ground state's moments on neptunium are the spins alone, without the orbital moments that spin–orbit coupling brings. The real moments on neptunium, and their order, may be quite different, or they may vanish.", "r²SCAN puts the filled 5f levels of neptunium too high and the empty ones too low, so the real gap may be much wider than r²SCAN's.", "The ground state's two gaps alone don't show whether spin–orbit coupling has inverted the bands.", "r²SCAN+rVV10 can choose the wrong magnetic order, or give one to a crystal that really has none."], "caution": "Some of these results are doubtful; see the notes after them.", "structure": {"cell": {"a": 8.328, "c": 22.848}, "sites": [["Rb", "3a", 0, 0, 0], ["Rb", "9e", 0.5, 0, 0], ["Bi", "3b", 0, 0, 0.5], ["Np", "9d", 0.5, 0, 0.5], ["S", "6c", 0, 0, 0.2325], ["S", "18h", 0.1654, 0.8346, 0.1001]], "relaxed_in": "r²SCAN+rVV10", "starting_structure": "a calculated one from the Alexandria database"}, "values": {"band_gap_eV": 1.61, "gap_type": null, "least_direct_gap_eV": null, "band_gap_with_spin_orbit_eV": null}, "ground_state": {"method": "r²SCAN+rVV10", "program": "dft", "energy_above_hull_meV_per_atom": 0, "band_gap_eV": 0.73, "band_gap_with_spin_orbit_eV": 0.27, "magnetic_order": "ferromagnetic", "kind_of_order_is_decided_in_this_method": false}, "notes_on_the_results": {"notes": ["HSE06's state is the lower of two that were found with the d or f orbitals filled differently, by 17 meV per atom.", "The remaining notes are on the crystal's structure and ground state.", "The magnetic order is undecided, since the lowest states are too close to rank with confidence.", "The gap depends on the order: in r²SCAN+rVV10 and on the same k-points, another state, with opposed spins and no net moment, has a gap that is 0.15 eV wider."]}, "run_times": {"this_property": ["HSE06 single point with band energies, 2 runs (16 atoms, 16 k-points, bands at 2 k-points, spin-polarised): 6.2 min each on 16 vCPUs (Intel Xeon).", "PBEsol+U single point, 3 runs (16 atoms, 9 k-points, spin-polarised): 29 s to 3.3 min each on 4 vCPUs (Intel Xeon), summing to 5.8 min.", "PBEsol+U search for the lowest filling of the orbitals (16 atoms, 9 k-points, spin-polarised, light settings): 4.5 min on 4 vCPUs (Intel Xeon).", "Together these used 4.0 vCPU-hours."]}}